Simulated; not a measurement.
{"formula": "C12H8N2NaO8P", "space_group": "P-1", "property": "spin–orbit splittings at the band edges", "method": {"name": "r²SCAN with spin–orbit coupling", "program": "dft", "known_error": "In our tests on 11 semiconductors with no atom heavier than tellurium, r²SCAN's split-off energies were typically 5% under the measured ones (in Carrier and Wei, arXiv:cond-mat/0403409), while its gaps are usually too narrow, and its spin splittings have had only one test against measurement (Sakano et al., arXiv:1205.3005)."}, "notes": ["The bands, and so the gap, were made self-consistent with spin–orbit coupling, with no atom moved.", "The crystal has an inversion, which with time reversal keeps every level twofold, so no band's spins are split.", "Coordinates of k are in the reciprocal axes of the conventional cell.", "The remaining notes are on the crystal's structure and ground state.", "The gap in r²SCAN+rVV10 is typically 20 to 30% too narrow, by our tests."], "values": {"r²SCAN_gap_without_the_coupling_eV": 2.67, "r²SCAN_gap_with_the_coupling_eV": 2.67, "valence_top_at": "near k = (−0.42, 0.5, 0.5)", "conduction_bottom_at": "near k = (0.25, −0.67, 0.25)", "valence_spin_splitting_meV": 0, "valence_spin_splitting_coefficient_α_eV_Å": 0, "conduction_spin_splitting_meV": 0, "conduction_spin_splitting_coefficient_α_eV_Å": 0}, "structure": {"cell": {"a": 6.927, "b": 9.753, "c": 11.095, "alpha": 103.9, "beta": 106.55, "gamma": 106.21}, "sites": [["Na", "2i", 0.2433, 0.0916, 0.1086], ["C", "2i", 0.0061, 0.4217, 0.8445], ["C", "2i", 0.0171, 0.4305, 0.2994], ["C", "2i", 0.06, 0.5621, 0.8291], ["C", "2i", 0.1235, 0.7091, 0.267], ["C", "2i", 0.1454, 0.5633, 0.411], ["C", "2i", 0.1991, 0.7037, 0.3955], ["C", "2i", 0.252, 0.1558, 0.6024], ["C", "2i", 0.2847, 0.1022, 0.7099], ["C", "2i", 0.3407, 0.3093, 0.6249], ["C", "2i", 0.4098, 0.2028, 0.8414], ["C", "2i", 0.4626, 0.4089, 0.7563], ["C", "2i", 0.4977, 0.3564, 0.8636], ["P", "2i", 0.192, 0.8675, 0.7911], ["O", "2i", 0.0232, 0.7024, 0.6768], ["O", "2i", 0.0845, 0.9282, 0.8774], ["O", "2i", 0.1434, 0.8483, 0.1282], ["O", "2i", 0.1908, 0.9499, 0.6785], ["O", "2i", 0.2917, 0.9707, 0.3422], ["O", "2i", 0.3278, 0.3457, 0.1001], ["O", "2i", 0.4067, 0.8601, 0.851], ["O", "2i", 0.4626, 0.3833, 0.312], ["N", "2i", 0.1894, 0.8518, 0.2452], ["N", "2i", 0.4379, 0.4308, 0.2177], ["H", "2i", 0.062, 0.4107, 0.9419], ["H", "2i", 0.1567, 0.6651, 0.9155], ["H", "2i", 0.1606, 0.0756, 0.5015], ["H", "2i", 0.2063, 0.5546, 0.509], ["H", "2i", 0.3013, 0.807, 0.4806], ["H", "2i", 0.3187, 0.3511, 0.542], ["H", "2i", 0.4059, 0.5639, 0.0358], ["H", "2i", 0.4415, 0.1622, 0.925]], "relaxed_in": "r²SCAN+rVV10", "starting_structure": "a measured one from the Crystallography Open Database"}, "ground_state": {"method": "r²SCAN+rVV10", "program": "dft", "energy_above_hull_meV_per_atom": 414, "magnetic_order": "none"}, "notes_on_the_results": {"notes": ["Without the coupling, neither edge is a threefold level that lies clear of the other bands, so no split-off energy is given."]}, "run_times": {"this_property": ["r²SCAN single point, 2 runs (64 atoms): 10 s (18 k-points) and 27 s (72 k-points) on 16 vCPUs (AMD EPYC).", "r²SCAN single point with band energies, 3 runs (64 atoms, 18 k-points): from 13 s (bands at 15 k-points) to 31 s (bands at 84 k-points) on 16 vCPUs (AMD EPYC), summing to 68 s.", "r²SCAN+SOC single point with band energies (64 atoms, 18 k-points, with a search for the band edges over many further k-points): 33 s on 16 vCPUs (AMD EPYC).", "Together these used 37 vCPU-minutes."]}}